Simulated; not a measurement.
{"formula": "SrY3", "space_group": "P-6m2", "property": "a calculation that gave no result", "of": {"calculation": "magnetocrystalline anisotropy", "settings": {"functional": "r2SCAN", "self-consistent": false}}, "method": {"name": "magnetocrystalline anisotropy, for the crystal as relaxed in r²SCAN", "program": "dft"}, "notes": ["The remaining notes are on the crystal's structure and ground state.", "r²SCAN can give a metal moments that are too large, or that the real one lacks, and can choose the wrong order."], "structure": {"cell": {"a": 3.751, "c": 12.255}, "sites": [["Sr", "1a", 0, 0, 0], ["Y", "1b", 0, 0, 0.5], ["Y", "2h", "1/3", "2/3", 0.2698]], "relaxed_in": "r²SCAN", "starting_structure": "a calculated one from the Alexandria database"}, "ground_state": {"method": "r²SCAN", "program": "dft", "energy_above_hull_meV_per_atom": 101, "magnetic_order": "ferrimagnetic"}, "notes_on_the_results": {"notes": ["The anisotropy is not settled, since the spins' response to spin–orbit coupling could not be solved."]}, "run_times": {"this_calculation": ["r²SCAN single point with force-theorem magnetic anisotropy, stopped by an error (4 atoms, 300 k-points, spin-polarised): 23 s on 16 vCPUs (AMD EPYC)."]}}